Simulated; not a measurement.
{"formula": "Tl5Se2Br", "space_group": "I4/mcm", "property": "refractive index and optical absorption", "method": {"name": "r²SCAN with spin–orbit coupling, by independent particles, with the shift that would give HSE06's gap without the coupling, and without excitons, local fields or phonons", "program": "dft", "known_error": "In our tests it missed 15 measured gaps of compounds of Tl, Pb or Bi by 0.4 eV on average, mostly too low, and eight refractive indices were 4% too high."}, "notes": ["Each transition is smeared by 0.1 eV, which limits how well an onset is placed.", "In our tests on five halides of Tl or Pb, HSE06's gap with the coupling was 0.4 to 1.0 eV narrower than the measured one.", "The remaining notes are on the crystal's structure and ground state.", "The ground state's two gaps alone don't show whether spin–orbit coupling has inverted the bands.", "With spin–orbit coupling a gap in r²SCAN+rVV10 is usually too narrow, unless the bands are inverted, so it needn't be nearer the real one than the gap without."], "caution": "The crystal's structure or ground state is in some doubt; see the notes after the results.", "structure": {"cell": {"a": 8.618, "c": 12.935}, "sites": [["Tl", "4c", 0, 0, 0], ["Tl", "16l", 0.1472, 0.6472, 0.1461], ["Se", "8h", 0.3421, 0.8421, 0], ["Br", "4a", 0, 0, 0.25]], "relaxed_in": "r²SCAN+rVV10", "starting_structure": "a calculated one from the Materials Project"}, "values": {"refractive_index_at_long_wavelengths": 3.57, "electronic_permittivity": 12.8, "refractive_index_at_589_nm": 4.36, "refractive_index_at_589_nm_by_polarisation": {"across c": 4.44, "along c": 4.19}, "birefringence_at_long_wavelengths": 0.035, "birefringence_at_589_nm": 0.252, "abbe_number": null, "onset_of_direct_absorption_at_1_per_μm_eV": 0.86, "onset_above_band_gap_eV": 0.49, "onset_of_direct_absorption_at_10_per_μm_eV": 1.65, "direct_absorption_at_589_nm_per_μm": 27, "efficiency_of_an_ideal_solar_cell_0.5_μm_thick_by_direct_absorption_percent": 6.6}, "ground_state": {"method": "r²SCAN+rVV10", "program": "dft", "energy_above_hull_meV_per_atom": 0, "magnetic_order": "none"}, "notes_on_the_results": {"notes": ["Every transition is moved up by 0.06 eV, which without the coupling would make the least direct gap 0.52 eV, as in HSE06. The coupling narrows r²SCAN's least direct gap by 0.14 eV, to 0.31 eV, which the shift makes 0.38 eV. It narrows r²SCAN's band gap by 0.14 eV, and the same change turns the 0.52 eV in HSE06 into 0.38 eV.", "Direct absorption that is under 1 per μm, but can still matter in a thick piece, begins at the least direct gap of 0.38 eV.", "Some polarisation reaches 1 per μm at 0.79 eV, and at 1.08 eV all of them do, a spread of 0.28 eV. By axis, it is first reached at 1.08 eV across c and 0.79 eV along c.", "Up to 7 eV, the mean ε₂, smoothed by 0.1 eV, has a peak of 18 at 2.8 eV.", "Light of 589 nm lies above the direct gap, so the index there is the real part of a complex one, which we haven't tested and which can change fast with the wavelength. The mean index doesn't rise from 656 nm to 486, where it is 4.30 and 4.02, so it has no Abbe number.", "Sunlight (AM1.5G) offers 67.2 mA/cm² above the band gap of 0.38 eV, of which a film 500 nm thick on a mirror, with no reflection at its front, absorbs 53.6. With only the radiative loss of a perfect absorber with that gap, a film's efficiency would be 6.6%.", "Without the coupling, by the same functional and shift, absorption would reach 1 per μm at 1.08 eV, which is 0.56 eV above its band gap of 0.52 eV; the spread between polarisations would be 0.29 eV; at 589 nm the absorption would be 16 per μm and the index 4.16; a film's efficiency would be 10.3%.", "The remaining notes are on the crystal's structure and ground state.", "In r²SCAN+rVV10, a gap as narrow as this crystal's is often half the real one, or less."]}, "run_times": {"this_property": ["r²SCAN single point, 2 runs (16 atoms): 15 s (75 k-points) and 18 s (3×3×3 k-mesh) on 4 vCPUs (AMD EPYC).", "r²SCAN single point with band energies (16 atoms, 75 k-points, bands at 49 k-points): 15 s on 16 vCPUs (AMD EPYC).", "r²SCAN single point with band energies (16 atoms, 75 k-points, bands at 3 k-points): 17 s on 4 vCPUs (AMD EPYC).", "HSE06 single point with band energies (16 atoms, 75 k-points, bands at 4 k-points): 40 s on 32 vCPUs (AMD EPYC).", "r²SCAN+SOC single point with band energies (16 atoms, 75 k-points, with a search for the band edges over many further k-points): 33 s on 16 vCPUs (AMD EPYC).", "r²SCAN+SOC ground state and band symmetries (16 atoms, 4×4×4 k-mesh): 2.2 min on 16 vCPUs (AMD EPYC).", "r²SCAN+SOC single point with independent-particle optics (16 atoms, 75 k-points, 2,025-point k-mesh for the optics, 170 empty bands): 47 min on 32 vCPUs (AMD EPYC).", "r²SCAN single point with independent-particle optics (16 atoms, 75 k-points, 2,025-point k-mesh for the optics, 85 empty bands): 3.6 min on 16 vCPUs (AMD EPYC).", "r²SCAN single point with independent-particle optics (16 atoms, 75 k-points, 85 empty bands, k·p interpolation between the k-points): 10 min on 4 vCPUs (AMD EPYC).", "Together these used 28 vCPU-hours."]}}